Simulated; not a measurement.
{"stack": "amorphous Al₂O₃ on ZnO(11-20)", "model": "The clean cell has 253 atoms and is 11.2 × 10.4 Å in the plane. It repeats 13 Å of ZnO and 12 Å of amorphous Al₂O₃, with no vacuum. The periodic stack has 13 Å of ZnO(11-20), at its own lattice, and 12 Å of amorphous Al₂O₃, with two abrupt interfaces and no hydrogen. The glass was melted and quenched between the crystal's faces, with springs to keep the crystal whole, on the learned potential NEP89, and then annealed on the learned potential PET-MAD, while a restraint kept the layers from polarising along the normal. This one was chosen from 8 that r²SCAN relaxed, by their energies, gaps, built-in fields and odd coordinations. r²SCAN aged it by keeping whichever of 210 local disturbances lowered it without ordering the glass further, and relaxed its atoms and its period. One that lowered it by 0.3 eV, at rough settings, wasn't kept. It is one model of many possible local structures. The disorder of so small a cell leaves a built-in field of about 0.7 V/nm in the film, in HSE06, which shifts its levels with depth.", "method": "Plane-wave PAW DFT, with waves that fade out about a cutoff of 510 eV and end at 561, the one k-point (¼, ¼, ¼) and 0.01 eV of Gaussian smearing. The meta-GGA r²SCAN and the screened hybrid HSE06 each relaxed all the atoms, at a fixed lattice. A layer's band edges are calculated apart, in the same functional on a k-mesh, and lined up by the potential at its inner atoms. They are the bulk material's, and lack a thin layer's confinement, though a monolayer's are those of the lone sheet. A crystal's have r²SCAN's shift from spin–orbit coupling, which nothing else has, and a glass's lie in the tails of its bands. The edges of ZnO are its own crystal's, with the stack's lattice, over the whole zone and with r²SCAN's shift from spin–orbit coupling. The edges of amorphous Al₂O₃ are the mean highest filled and lowest empty levels of 6 bulk cells of about 110 atoms. They lie in its bands' tails, lack spin–orbit coupling, and in HSE06 scatter by 0.16 and 0.10 eV. Learned potentials quenched those cells, which were picked from more for a low energy and a wide gap, and DFT relaxed them.", "known_errors": "Against 36 measured valence offsets at insulators, HSE06 was 0.73 eV off on average (36% of their size), mostly too low. That missed our marks, but beat predicting no change between like cases. Against 21 measured barriers for electrons, counted from either edge of the channel, HSE06 was 0.62 eV off on average (19% of their size). That missed our marks, but beat predicting no change between like cases. Laboratories differ by over 1 eV on several of these pairs, and many samples have an interlayer that these stacks lack. This stack's HSE06 barrier for holes from ZnO into amorphous Al₂O₃, as a mean over its interfaces, is 0.93 eV (85%) under the median of 2 laboratories' measurements. So small an interface with a glass has a dipole of its own: over the unstrained models of SiO₂ on Si(001), HSE06's barrier for holes runs from 3.4 to 4.1 eV, a range of 18%. G₀W₀'s edges aren't shown to be better than the hybrids'. It has no vertex terms or vibrations, its gap of Si is 1.41 eV, or 26% over the 1.12 measured at room temperature, and a start from r²SCAN made seven crystals' gaps 6 to 15% narrower.", "band_offsets": [{"at": "interface 1, ZnO(11-20) under amorphous Al₂O₃", "from": "ZnO", "into": "amorphous Al₂O₃", "barrier for holes, eV": {"HSE06": -0.28, "HISS": -0.19, "TASK": -0.07, "r²SCAN": -0.16}, "barrier for electrons, eV": {"HSE06": 3.19, "HISS": 3.26, "TASK": 3.97, "r²SCAN": 3.3}}, {"at": "interface 2, ZnO(11-20) over amorphous Al₂O₃", "from": "ZnO", "into": "amorphous Al₂O₃", "barrier for holes, eV": {"HSE06": 0.61, "HISS": 0.7, "TASK": 0.8, "r²SCAN": 0.7}, "barrier for electrons, eV": {"HSE06": 2.31, "HISS": 2.37, "TASK": 3.11, "r²SCAN": 2.44}}], "layers": [{"material": "ZnO", "heights_angstrom": [0.0, 12.7], "bulk_gap_eV": {"HSE06": 2.52, "HISS": 3.44, "TASK": 2.21, "r²SCAN": 1.24}, "the edges' shifts by G₀W₀ from HSE06, in the bulk crystal, eV": {"valence": -1.18, "conduction": 0.1}, "HSE06's slope of an electron's energy along z, eV/nm, by a fit that is drawn towards zero where the sites scatter": -0.08}, {"material": "amorphous Al₂O₃", "heights_angstrom": [12.7, 24.4], "bulk_gap_eV": {"HSE06": 5.44, "HISS": 6.51, "TASK": 6.12, "r²SCAN": 4.37}, "HSE06's slope of an electron's energy along z, eV/nm, by a fit that is drawn towards zero where the sites scatter": -0.67}], "this_cell's_own_gap_at_its_k_point_eV": {"HSE06": 3.52, "HISS": 4.37, "TASK": 3.21, "r²SCAN": 2.3}, "structure_in_HSE06": {"lattice_angstrom": [[11.208, 0.0, 0.0], [0.0, 10.423, 0.0], [0.0, 0.0, 24.416]], "symbols": ["Zn", "Zn", "Zn", "Zn", "Zn", "Zn", "Zn", "Zn", "Zn", "Zn", "Zn", "Zn", "Zn", "Zn", "Zn", "Zn", "Zn", "Zn", "Zn", "Zn", "Zn", "Zn", "Zn", "Zn", "Zn", "Zn", "Zn", "Zn", "Zn", "Zn", "Zn", "Zn", "Zn", "Zn", "Zn", "Zn", "Zn", "Zn", "Zn", "Zn", "Zn", "Zn", "Zn", "Zn", "Zn", "Zn", "Zn", "Zn", "Zn", "Zn", "Zn", "Zn", "Zn", "Zn", "Zn", "Zn", "Zn", "Zn", "Zn", "Zn", "Zn", "Zn", "Zn", "Zn", "O", "O", "O", "O", "O", "O", "O", "O", "O", "O", "O", "O", "O", "O", "O", "O", "O", "O", "O", "O", "O", "O", "O", "O", "O", "O", "O", "O", "O", "O", "O", "O", "O", "O", "O", "O", "O", "O", "O", "O", "O", "O", "O", "O", "O", "O", "O", "O", "O", "O", "O", "O", "O", "O", "O", "O", "O", "O", "O", "O", "O", "O", "O", "O", "Al", "Al", "Al", "Al", "Al", "Al", "Al", "Al", "Al", "Al", "Al", "Al", "Al", "Al", "Al", "Al", "Al", "Al", "Al", "Al", "Al", "Al", "Al", "Al", "Al", "Al", "Al", "Al", "Al", "Al", "Al", "Al", "Al", "Al", "Al", "Al", "Al", "Al", "Al", "Al", "Al", "Al", "Al", "Al", "Al", "Al", "Al", "Al", "Al", "Al", "O", "O", "O", "O", "O", "O", "O", "O", "O", "O", "O", "O", "O", "O", "O", "O", "O", "O", "O", "O", "O", "O", "O", "O", "O", "O", "O", "O", "O", "O", "O", "O", "O", "O", "O", "O", "O", "O", "O", "O", "O", "O", "O", "O", "O", "O", "O", "O", "O", "O", "O", "O", "O", "O", "O", "O", "O", "O", "O", "O", "O", "O", "O", "O", "O", "O", "O", "O", "O", "O", "O", "O", "O", "O", "O"], "positions_angstrom": [[1.86, 2.63, 0.77], [1.99, 7.93, 0.76], [7.53, 2.71, 0.25], [7.63, 7.93, 0.8], [9.55, 10.22, 0.58], [9.31, 5.26, 0.91], [3.74, 0.08, 0.91], [3.84, 5.17, 0.6], [10.35, 2.54, 2.25], [10.47, 7.83, 2.41], [4.87, 2.69, 2.38], [4.83, 7.82, 2.25], [1.03, 10.42, 2.35], [1.03, 5.24, 2.46], [6.72, 0.14, 2.29], [6.64, 5.21, 2.26], [2.02, 2.58, 3.98], [2.04, 7.85, 4.02], [7.61, 2.63, 3.86], [7.62, 7.82, 3.96], [9.48, 10.42, 3.96], [9.46, 5.18, 3.99], [3.9, 10.42, 3.95], [3.87, 5.24, 3.95], [4.84, 2.6, 5.56], [4.84, 7.8, 5.55], [10.43, 2.57, 5.55], [10.44, 7.79, 5.6], [6.71, 10.41, 5.54], [6.69, 5.2, 5.55], [1.09, 10.41, 5.6], [1.09, 5.19, 5.62], [7.66, 2.56, 7.14], [7.65, 7.78, 7.21], [2.05, 2.57, 7.22], [2.04, 7.78, 7.24], [9.52, 10.37, 7.23], [9.51, 5.15, 7.23], [3.91, 10.39, 7.18], [3.9, 5.18, 7.19], [4.89, 2.56, 8.78], [4.86, 7.77, 8.8], [10.47, 2.52, 8.81], [10.47, 7.75, 8.82], [1.11, 10.37, 8.83], [1.11, 5.13, 8.87], [6.74, 10.35, 8.8], [6.71, 5.15, 8.77], [2.12, 2.54, 10.49], [2.09, 7.75, 10.47], [7.73, 2.5, 10.38], [7.69, 7.71, 10.47], [9.57, 10.26, 10.55], [9.54, 5.07, 10.5], [3.9, 10.37, 10.38], [3.91, 5.14, 10.44], [10.63, 2.36, 12.02], [10.46, 7.61, 12.09], [4.89, 2.49, 12.08], [4.87, 7.73, 12.07], [6.81, 10.22, 12.07], [6.8, 5.08, 12.01], [1.2, 10.23, 12.15], [1.16, 5.09, 12.23], [1.1, 7.17, 5.62], [7.65, 9.76, 7.15], [10.43, 9.77, 5.58], [2.03, 4.55, 7.23], [2.04, 9.76, 7.21], [4.82, 4.58, 5.56], [7.64, 4.54, 7.15], [3.92, 1.95, 7.18], [4.84, 9.78, 5.56], [9.52, 7.14, 7.22], [3.92, 7.16, 7.18], [9.53, 1.93, 7.19], [6.7, 7.18, 5.59], [10.43, 4.56, 5.59], [6.71, 1.97, 5.52], [1.1, 1.96, 5.6], [10.45, 9.73, 8.85], [3.9, 1.98, 3.94], [4.86, 9.75, 8.77], [9.49, 7.17, 3.99], [1.15, 1.93, 8.87], [4.84, 4.54, 8.81], [6.75, 1.91, 8.78], [2.02, 4.57, 4.0], [9.48, 1.98, 3.93], [7.61, 9.81, 3.89], [3.91, 7.22, 3.9], [2.03, 9.82, 3.98], [10.45, 4.5, 8.84], [1.13, 7.12, 8.88], [7.58, 4.61, 3.92], [6.73, 7.13, 8.86], [4.87, 9.81, 2.33], [7.66, 4.49, 10.33], [9.59, 1.83, 10.45], [3.96, 7.12, 10.43], [4.73, 4.66, 2.28], [2.04, 4.53, 10.5], [10.4, 4.54, 2.36], [3.99, 1.93, 10.41], [9.56, 7.07, 10.43], [10.38, 9.79, 2.33], [6.68, 7.22, 2.34], [1.12, 7.2, 2.42], [2.05, 9.71, 10.41], [7.69, 9.68, 10.37], [1.04, 1.99, 2.38], [6.72, 2.09, 2.2], [11.09, 0.26, 14.61], [8.01, 4.12, 13.13], [3.92, 10.31, 20.64], [8.67, 0.74, 18.62], [9.47, 5.24, 20.89], [0.38, 4.76, 19.4], [3.93, 0.07, 17.84], [9.3, 1.53, 13.42], [0.88, 7.01, 23.9], [4.9, 4.51, 12.1], [6.25, 4.17, 19.23], [4.52, 9.81, 23.56], [5.46, 6.84, 22.14], [8.79, 3.32, 23.1], [4.98, 7.7, 16.33], [2.67, 9.4, 13.22], [5.72, 10.25, 20.43], [9.97, 3.58, 16.78], [3.44, 6.74, 16.98], [7.02, 1.26, 18.23], [7.86, 7.55, 13.59], [7.76, 2.44, 13.44], [9.66, 4.81, 13.65], [11.14, 7.06, 15.15], [5.29, 5.08, 22.09], [1.65, 1.97, 22.2], [2.34, 7.66, 19.14], [7.42, 4.57, 17.92], [10.12, 2.28, 23.36], [3.15, 1.51, 16.86], [10.39, 1.94, 14.85], [4.5, 4.49, 19.03], [6.15, 3.22, 15.95], [11.09, 9.04, 18.86], [8.65, 4.95, 22.48], [6.31, 6.52, 16.43], [4.58, 7.93, 23.39], [4.15, 10.32, 13.51], [6.78, 0.27, 15.39], [9.59, 9.94, 13.91], [10.22, 7.37, 23.53], [4.0, 5.02, 13.6], [5.02, 9.13, 17.62], [9.79, 6.96, 20.64], [2.29, 7.75, 13.59], [2.83, 0.14, 19.18], [2.33, 4.82, 20.67], [3.14, 10.12, 22.32], [6.36, 10.16, 23.59], [0.85, 5.12, 23.77], [6.97, 3.13, 20.51], [9.45, 0.19, 17.08], [0.18, 5.91, 17.98], [7.1, 7.78, 22.1], [7.58, 8.08, 18.87], [1.32, 3.06, 19.12], [4.56, 2.39, 23.66], [3.78, 4.15, 16.26], [9.96, 3.95, 19.73], [1.6, 7.11, 22.13], [9.68, 1.27, 20.08], [10.88, 9.95, 21.95], [1.28, 4.34, 15.3], [2.18, 2.39, 13.76], [0.98, 9.85, 15.71], [8.97, 7.8, 16.28], [1.38, 0.17, 22.02], [2.74, 5.55, 15.7], [10.38, 9.96, 20.19], [6.39, 8.25, 23.78], [0.68, 2.74, 23.5], [0.21, 5.54, 14.35], [2.77, 4.16, 18.89], [3.86, 7.9, 18.4], [3.75, 6.77, 13.41], [9.22, 6.5, 13.21], [3.94, 7.17, 0.5], [8.47, 6.79, 22.77], [11.08, 9.73, 17.21], [4.63, 4.17, 23.49], [3.78, 2.09, 0.83], [8.07, 9.25, 13.19], [9.52, 3.7, 15.08], [10.52, 9.59, 12.21], [10.17, 9.23, 23.42], [10.29, 6.65, 16.64], [1.86, 4.64, 0.74], [4.64, 2.69, 16.94], [10.14, 1.19, 21.97], [6.87, 4.37, 21.8], [6.73, 7.06, 12.24], [2.94, 8.28, 22.52], [4.19, 4.74, 20.78], [5.53, 9.98, 14.47], [2.51, 2.99, 15.78], [9.67, 1.75, 0.58], [8.7, 8.79, 17.68], [10.86, 2.39, 19.37], [8.64, 2.78, 20.3], [4.92, 4.21, 14.86], [6.64, 9.65, 21.82], [7.52, 7.32, 15.33], [7.2, 6.58, 18.0], [7.55, 4.61, 0.71], [2.18, 6.65, 20.48], [0.57, 2.87, 14.37], [6.33, 0.07, 17.07], [7.27, 2.75, 17.36], [4.54, 5.37, 17.47], [9.93, 8.33, 14.84], [2.15, 1.61, 18.44], [2.41, 0.37, 15.73], [6.12, 1.57, 23.62], [11.03, 7.63, 21.76], [10.52, 4.34, 12.08], [7.55, 10.05, 0.58], [1.22, 7.15, 12.24], [6.13, 9.09, 19.13], [10.31, 5.33, 23.58], [1.35, 8.12, 15.09], [2.0, 9.82, 0.81], [9.18, 4.43, 18.14], [1.84, 5.29, 22.36], [6.79, 2.0, 14.82], [10.69, 7.32, 19.12], [1.31, 1.78, 12.15], [1.76, 3.06, 20.88], [2.47, 4.17, 13.4], [3.73, 1.6, 13.38], [8.15, 7.73, 20.49], [6.86, 4.85, 16.26], [0.36, 4.37, 16.87], [9.47, 7.3, 0.82], [8.55, 10.38, 15.52], [3.3, 1.57, 22.71], [1.72, 6.81, 17.72], [6.29, 1.47, 19.91], [4.93, 9.73, 11.93], [10.13, 1.82, 16.61], [6.8, 1.83, 12.05], [1.62, 9.25, 19.3]]}, "run_times": ["r²SCAN relaxation (253 atoms): 73 s on 16 vCPUs (AMD EPYC).", "r²SCAN single point with a search for lower states in the DFT code (253 atoms): 106 s on 16 vCPUs (AMD EPYC).", "HSE06 relaxation (253 atoms): 286 s on 16 vCPUs (AMD EPYC).", "HSE06 single point with a search for lower states in the DFT code (253 atoms): 45 s on one H200.", "HISS single point with a search for lower states in the DFT code (253 atoms): 56 s on one H200.", "TASK single point with a search for lower states in the DFT code (253 atoms): 144 s on 16 vCPUs (AMD EPYC)."]}